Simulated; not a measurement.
{"formula": "Cs2GaVF6", "space_group": "R-3m", "property": "band gap", "method": {"name": "HSE06, without phonons or spin–orbit coupling", "program": "dft", "known_error": "In our tests on 44 magnetic insulators of 3d metals, HSE06 missed the measured gap, mostly an edge of absorption, by 0.7 eV on average, and was usually too wide."}, "notes": ["The least direct gap is taken within one spin.", "Excitations within a partly filled d shell can absorb light far below this gap.", "Coordinates of k are in the reciprocal axes of the conventional cell.", "The remaining notes are on the crystal's structure and ground state.", "r²SCAN+U can choose the wrong magnetic order, or give one to a crystal that really has none.", "With a U, an order of the d orbitals can distort a crystal far more than it really does."], "caution": "The crystal's structure or ground state is in some doubt; see the notes after the results.", "values": {"band_gap_eV": 3.67, "gap_type": "indirect", "valence_top_at": "zone-boundary point k = (0, 0.5, 1)", "conduction_bottom_at": "zone-boundary point k = (0, 0, 1.5)", "least_direct_gap_eV": 3.71, "least_direct_gap_at": "zone-boundary point k = (0, 0, 1.5)", "sizes_of_the_largest_moments_within_atomic_spheres_μB": {"V": 1.56}}, "structure": {"cell": {"a": 6.357, "c": 15.644}, "sites": [["Cs", "6c", 0, 0, 0.2493], ["Ga", "3a", 0, 0, 0], ["V", "3b", 0, 0, 0.5], ["F", "18h", 0.1448, 0.8552, 0.5723]], "relaxed_in": "r²SCAN+U (U = 1 eV on V)", "starting_structure": "a calculated one from the Alexandria database"}, "ground_state": {"method": "r²SCAN+U", "program": "dft", "energy_above_hull_meV_per_atom": 103, "band_gap_eV": 1.86, "magnetic_order": "ferromagnetic", "kind_of_order_is_decided_in_this_method": false}, "notes_on_the_results": {"notes": ["Both edges belong to the majority spin.", "The remaining notes are on the crystal's structure and ground state.", "The crystal's structure is within 0.1 Å of space group Fm-3m.", "The crystal's relaxation began in space group Fm-3m with 10 atoms in the primitive cell, and didn't keep that symmetry.", "The magnetic order is undecided, since the lowest states are too close to rank with confidence."]}, "run_times": {"this_property": ["HSE06 single point with band energies (10 atoms, 50 k-points, bands at 2 k-points, spin-polarised): 24 s on 16 vCPUs (Intel Xeon)."]}}